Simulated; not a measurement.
{"formula": "LaRhCuSn2", "space_group": "P2_1/m", "property": "relaxed structure and formation energy", "method": {"name": "r²SCAN", "program": "dft", "known_error": "On alloys and other crystals with few anions or none in our tests, it missed measured formation enthalpies by 0.05 eV per atom and volumes by 1.5% on average. Its competing phases and elements may have used any of our builds. Put on one zero, their energies agreed within 0.13 meV per atom in nine of ten, but about one magnetic run in fifty ended in another state."}, "notes": ["A learned potential took the relaxation's first steps, and DFT finished it. No distortion of lower symmetry was looked for, except any that an order of spins or orbitals brings, so the crystal may be unstable against one.", "The values with spin–orbit coupling rest on a further run, with no atom moved. All the others leave it out.", "The hull is built from a list of measured and predicted phases of these elements, in the same method. Most of those were relaxed by a learned potential and then loosely by DFT, which in a few left the potential's cell as it was.", "In our tests the cohesive energies of 22 transition metals missed by 0.4 eV per atom on average, and a compound carries its elements' errors in proportion.", "The states at the Fermi level are averaged over about 0.1 eV.", "A label such as Sn1 counts that element's sites, in the structure's order.", "The formation energy is relative to double hcp La, fcc Rh, fcc Cu and grey Sn.", "Our list of phases has no other structure of this formula, so none was compared.", "r²SCAN puts grey tin, the reference for Sn, about 0.1 eV per atom too far below white tin, the metal (against the real difference in Mehl et al., arXiv:2010.07168). So a metal's formation energy can be about 0.1 eV too high for each Sn atom, as our fit to measured intermetallics also finds, with a wide scatter. That changes its energy above the hull only where elemental Sn is a competing phase."], "structure": {"cell": {"a": 4.553, "b": 4.525, "c": 10.575, "beta": 91.04}, "sites": [["La", "2e", 0.2395, 0.25, 0.2434], ["Rh", "2e", 0.256, 0.25, 0.6283], ["Cu", "2e", 0.7909, 0.25, 1], ["Sn", "2e", 0.2789, 0.25, 0.8739], ["Sn", "2e", 0.7508, 0.25, 0.5006]], "relaxed_in": "r²SCAN", "before_relaxation": {"source": "a calculated one from the Open Quantum Materials Database", "space_group": "P2_1/m", "cell": {"a": 4.589, "b": 4.537, "c": 10.647, "beta": 91.39}, "sites": [["La", "2e", 0.2338, 0.25, 0.2437], ["Rh", "2e", 0.2561, 0.25, 0.6294], ["Cu", "2e", 0.8049, 0.25, 0.9996], ["Sn", "2e", 0.2912, 0.25, 0.8745], ["Sn", "2e", 0.7493, 0.25, 0.501]]}}, "values": {"formation_energy_eV_per_atom": -0.666, "energy_above_hull_meV_per_atom": 9, "cohesive_energy_eV_per_atom": 4.62, "band_gap_eV": 0.0, "states_at_fermi_level_per_eV_per_atom": 0.49, "unenhanced_sommerfeld_coefficient_mJ_per_K2_per_mol_of_atoms": 1.15, "density_g_per_cm3": 8.28, "volume_Å3_per_atom": 21.78, "magnetic_order": "none", "formation_energy_with_spin_orbit_eV_per_atom": -0.665, "band_gap_with_spin_orbit_eV": 0.0, "states_at_fermi_level_with_spin_orbit_per_eV_per_atom": 0.49, "dimensions_of_bonding": 3, "is_polar": false, "nearest_neighbours_Å": {"Rh–Sn": 2.6, "Cu–Sn": 2.61, "La–Cu": 3.26}, "neighbours": {"La": "4 Cu (1 at 3.26, 2 at 3.43 and 1 at 3.63 Å), 8 Sn at 3.40 to 3.55 Å and 4 Rh (2 at 3.48 and 2 at 3.49 Å) [1 more Sn at 3.91 Å]", "Rh": "5 Sn (1 at 2.60, 2 at 2.64 and 2 at 2.65 Å) and 4 La (2 at 3.48 and 2 at 3.49 Å)", "Cu": "4 Sn (1 at 2.61, 2 at 2.65 and 1 at 2.66 Å), 2 Cu at 2.96 Å and 4 La (1 at 3.26, 2 at 3.43 and 1 at 3.63 Å) [2 more Cu at 3.48 Å]", "Sn1": "1 Rh at 2.60 Å, 4 Cu (1 at 2.61, 2 at 2.65 and 1 at 2.66 Å) and 4 La (2 at 3.40 and 2 at 3.48 Å) [1 more La at 3.91 Å]", "Sn2": "4 Rh (2 at 2.64 and 2 at 2.65 Å), 4 Sn (2 at 3.20 and 2 at 3.21 Å) and 4 La (2 at 3.53 and 2 at 3.55 Å) [distorted cuboctahedron]"}, "lowest_mixture_of_other_formulas": [{"formula": "LaRhSn2", "space_group": "Cmcm", "share_of_atoms": 0.8, "formation_energy_eV_per_atom": -0.844, "structure_is_from": "the Materials Project"}, {"formula": "Cu", "share_of_atoms": 0.2}], "energy_above_that_mixture_meV_per_atom": 9}, "notes_on_the_results": {"notes": ["No lower state came from starting with parallel or opposed spins."]}, "run_times": {"relaxation_and_ground_state": ["The learned potential PET-MAD, first guess at the structure, which DFT may not use (10 atoms): 11 s on 4 vCPUs (Intel Xeon).", "r²SCAN single point, 2 runs (10 atoms): 14 s (144 k-points, light settings) and 19 s (50 k-points, spin-polarised) on 4 vCPUs (AMD EPYC).", "r²SCAN single point, 9 runs: from 8 s (10 atoms, 144 k-points, spin-polarised, light settings) to 26 s (20 atoms, 72 k-points, spin-polarised, light settings) on 16 vCPUs (AMD EPYC), summing to 2.3 min.", "r²SCAN relaxation, 2 runs (10 atoms): 18 s (168 k-points, 6 steps) and 22 s (432 k-points, 4 steps) on 16 vCPUs (AMD EPYC).", "r²SCAN single point with band energies (10 atoms, 210 k-points, bands at 303 k-points): 17 s on 16 vCPUs (AMD EPYC).", "r²SCAN single point with density of states (10 atoms, 96 k-points, 768-point k-mesh for the density of states): 14 s on 16 vCPUs (AMD EPYC).", "r²SCAN+SOC single point with density of states (10 atoms, 96 k-points, 768-point k-mesh for the density of states): 53 s on 16 vCPUs (AMD EPYC).", "Together these used 73 vCPU-minutes."]}}